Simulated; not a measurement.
{"material": "amorphous Si₉₁B₉ oxynitride with 51% N", "family": "silicate glasses and oxynitrides", "design": {"base": "Si", "second": "B", "second_percent": 9, "third": null, "third_percent": 0, "fourth": null, "fourth_percent": 0, "nitrogen": 51}, "nominal_atomic_percent": {"B": 3.52, "N": 31.06, "O": 29.84, "Si": 35.58}, "method": "One cell of this glass, which learned potentials quenched from the melt and DFT then relaxed. One cell's values scatter about the glass's. Springs kept the hot anions from pairing. So fast a quench leaves more disorder than a real glass has, and the composition may really crystallise or unmix. VASP then calculated the cells in r²SCAN+rVV10 at one k-point, without spin. A cell counts as relaxed if no force is over 0.15 eV/Å. A learned potential proposes how the ions follow a strain or a field, and directions in which it slides are pinned. That can leave one cell's modulus a fifth too high. The moduli are Voigt's averages, an upper bound. Neighbours are counted within 1.32 times the cation's usual distance to its three nearest anions, and their means are over the cations. The mean bond length averages each kind of bond's median. The formation energy is from the elements' crystals and molecules, whose runs had their own cutoff and k-meshes, with no correction. The electrons' responses are plain r²SCAN's. The spectrum is of independent electrons on a finer mesh, with the empty bands raised by HSE06's shift. Tauc's line is fitted where α is 30,000 to 200,000 per cm, and no gap is given where it ends well below the cells' lowest transitions. The index is at 633 nm, from ε∞ in a finite field, with that spectrum's dispersion.", "check_against_measurements": {"summary": "Against measurements on dense films and bulk glasses of oxides and oxynitrides, this method's mean error, and its root-mean-square error in a change, were: density 1% low and 5% (45 cases); Young's modulus 18% low and 21% (29 cases); index 1% high and 3% (34 cases); dielectric constant κ 3% low and 37% (76 cases); Tauc gap 13% low and 23% (31 cases, and 1 with no value). Over amorphous materials of all sorts, they were 1% high and 2% for 50 bond lengths, and 1% high and 13% for 53 coordination numbers. No formation energy or thermal conductivity was compared.", "properties": {"density": {"bar": "met", "least_change_taken_as_resolved": "12%"}, "Young's modulus": {"bar": "missed, with an error in a change of 21% (23% among films), against a bar of 11% and 64% for predicting no change", "least_change_taken_as_resolved": "26%"}, "refractive index": {"bar": "missed, with an error in a change of 4.1% among films, against a bar of 3.5% and 19% for predicting no change", "least_change_taken_as_resolved": "7%"}, "dielectric constant κ": {"bar": "missed, with an error in a change of 37% (45% among films), against a bar of 15% and 90% for predicting no change", "least_change_taken_as_resolved": "57%"}, "Tauc gap": {"bar": "missed, with an error in a change of 23%, against a bar of 9% and 39% for predicting no change", "least_change_taken_as_resolved": "26%"}, "mean bond length": {"bar": "missed, with an error in a change of 2.7% among films, against a bar of 2% and 22% for predicting no change", "least_change_taken_as_resolved": "4%"}, "mean coordination number": {"bar": "missed, with an error in a change of 13% (15% among films), against a bar of 10% and 69% for predicting no change", "least_change_taken_as_resolved": "17%"}}}, "caution": "Some of these results are doubtful; see the notes after them.", "atoms_in_the_cell": {"B": 3, "N": 31, "O": 30, "Si": 36}, "density_g_per_cm3": 2.563, "youngs_modulus_gpa": 138.087, "mean_coordination": 3.872, "mean_bond_length_angstrom": 1.676, "formation_energy_ev_per_atom": -1.857, "static_dielectric_constant": 5.437, "refractive_index": 1.73, "tauc_gap_ev": 5.276, "bulk_modulus_gpa": 90.998, "shear_modulus_gpa": 55.364, "electronic_dielectric_constant": 2.932, "hse06_gap_between_levels_at_gamma_ev": 4.986, "failures": [], "structure_from_the_learned_potential": {"cubic_cell_side_angstrom": 10.845, "positions_angstrom": {"B": [[1.133, 3.474, 9.827], [2.479, 6.176, 10.726], [7.64, 0.993, 4.832]], "N": [[9.49, 4.598, 5.611], [9.441, 4.458, 3.141], [9.02, 3.574, 7.995], [9.951, 9.07, 6.245], [9.705, 0.178, 10.446], [7.798, 0.448, 6.175], [3.475, 5.568, 0.422], [9.254, 5.23, 0.248], [7.841, 0.608, 1.661], [2.097, 9.119, 5.912], [6.253, 2.056, 8.001], [10.315, 6.415, 7.809], [3.42, 6.837, 4.825], [9.186, 2.552, 1.431], [5.017, 5.673, 6.306], [0.188, 2.405, 9.635], [4.58, 3.072, 10.283], [10.771, 6.967, 1.752], [8.304, 2.132, 4.196], [2.348, 6.706, 7.487], [1.365, 6.735, 10.136], [6.348, 2.817, 2.097], [6.434, 7.19, 4.253], [6.234, 4.419, 8.589], [0.925, 8.738, 3.839], [10.813, 0.314, 5.394], [0.835, 2.498, 6.973], [1.401, 4.404, 8.703], [3.935, 2.978, 1.822], [6.03, 10.19, 8.373], [9.729, 8.113, 10.741]], "O": [[2.538, 1.489, 5.268], [9.003, 9.048, 8.506], [0.98, 0.778, 1.136], [7.862, 2.233, 10.027], [4.984, 0.592, 6.143], [1.855, 3.444, 0.119], [0.529, 6.142, 4.253], [7.761, 5.984, 7.172], [5.055, 4.997, 3.511], [0.22, 2.69, 4.372], [9.766, 0.869, 7.808], [0.811, 8.651, 8.244], [3.603, 3.001, 7.806], [5.726, 9.691, 2.156], [1.692, 0.015, 9.867], [7.884, 6.992, 1.806], [3.496, 8.779, 3.21], [2.446, 4.513, 6.113], [9.259, 7.137, 3.998], [3.462, 10.565, 1.232], [1.507, 8.952, 0.812], [6.766, 0.362, 3.985], [5.753, 7.276, 8.309], [8.117, 9.15, 3.128], [7.487, 9.72, 10.591], [3.605, 8.971, 8.098], [5.617, 0.792, 0.125], [4.815, 2.669, 4.504], [4.117, 0.363, 3.635], [5.03, 9.02, 10.256]], "Si": [[3.41, 3.889, 0.462], [4.209, 10.043, 2.563], [9.849, 5.601, 4.328], [10.332, 2.382, 8.055], [10.143, 8.184, 7.701], [5.1, 8.715, 8.637], [9.556, 3.27, 4.433], [5.012, 3.135, 8.623], [9.449, 10.783, 6.483], [0.513, 9.536, 5.32], [9.411, 4.186, 1.465], [8.646, 1.335, 0.317], [7.475, 3.117, 8.662], [5.239, 2.262, 0.804], [7.675, 7.585, 3.323], [9.163, 5.151, 7.218], [1.084, 6.072, 8.508], [7.847, 2.103, 2.501], [8.999, 9.489, 10.08], [2.017, 10.461, 0.601], [0.948, 1.709, 5.452], [9.203, 6.772, 0.89], [3.28, 5.916, 6.267], [0.506, 7.796, 0.368], [0.405, 0.91, 10.427], [0.079, 7.428, 3.321], [6.274, 0.555, 7.176], [6.169, 5.833, 7.59], [2.253, 8.422, 7.46], [6.035, 10.308, 10.138], [2.593, 8.274, 4.448], [4.126, 1.276, 4.943], [5.01, 3.452, 3.079], [5.142, 6.246, 4.597], [2.122, 3.554, 7.371], [7.125, 10.317, 2.654]]}}, "structure_relaxed_by_dft": {"cubic_cell_side_angstrom": 10.824, "positions_angstrom": {"B": [[1.127, 3.483, 9.812], [2.488, 6.17, 10.695], [7.62, 0.982, 4.831]], "N": [[9.471, 4.589, 5.601], [9.43, 4.455, 3.128], [9.002, 3.567, 7.982], [9.93, 9.042, 6.214], [9.696, 0.173, 10.414], [7.773, 0.429, 6.169], [3.498, 5.579, 0.409], [9.208, 5.22, 0.233], [7.846, 0.594, 1.67], [2.094, 9.102, 5.892], [6.242, 2.046, 7.984], [10.286, 6.402, 7.796], [3.418, 6.827, 4.812], [9.167, 2.546, 1.421], [5.006, 5.662, 6.299], [0.191, 2.406, 9.621], [4.555, 3.061, 10.265], [10.742, 6.955, 1.737], [8.296, 2.115, 4.198], [2.335, 6.699, 7.462], [1.359, 6.719, 10.114], [6.338, 2.805, 2.11], [6.42, 7.209, 4.275], [6.219, 4.403, 8.573], [0.927, 8.73, 3.813], [10.791, 0.315, 5.38], [0.831, 2.486, 6.957], [1.395, 4.399, 8.681], [3.928, 2.993, 1.826], [6.005, 10.165, 8.375], [9.706, 8.098, 10.705]], "O": [[2.538, 1.483, 5.25], [8.968, 9.044, 8.472], [0.983, 0.778, 1.137], [7.85, 2.212, 10.002], [4.966, 0.577, 6.14], [1.838, 3.471, 0.136], [0.542, 6.137, 4.246], [7.737, 5.972, 7.153], [5.062, 4.998, 3.515], [0.233, 2.692, 4.355], [9.748, 0.86, 7.789], [0.797, 8.641, 8.227], [3.592, 2.997, 7.79], [5.73, 9.654, 2.144], [1.71, 0.026, 9.839], [7.86, 6.986, 1.805], [3.489, 8.747, 3.183], [2.433, 4.504, 6.089], [9.242, 7.117, 3.984], [3.473, 10.549, 1.221], [1.51, 8.937, 0.806], [6.746, 0.354, 3.978], [5.729, 7.254, 8.31], [8.124, 9.133, 3.138], [7.474, 9.71, 10.583], [3.585, 8.952, 8.108], [5.615, 0.796, 0.144], [4.821, 2.658, 4.502], [4.114, 0.347, 3.626], [5.013, 8.991, 10.263]], "Si": [[3.4, 3.901, 0.467], [4.213, 10.011, 2.551], [9.843, 5.587, 4.324], [10.311, 2.373, 8.041], [10.11, 8.168, 7.673], [5.08, 8.695, 8.639], [9.543, 3.261, 4.417], [5.001, 3.117, 8.609], [9.427, 10.75, 6.469], [0.51, 9.52, 5.295], [9.37, 4.18, 1.452], [8.634, 1.32, 0.317], [7.46, 3.107, 8.648], [5.227, 2.271, 0.809], [7.662, 7.574, 3.327], [9.139, 5.141, 7.207], [1.078, 6.066, 8.488], [7.839, 2.089, 2.502], [8.979, 9.473, 10.051], [2.026, 10.446, 0.597], [0.951, 1.704, 5.436], [9.172, 6.762, 0.879], [3.27, 5.904, 6.25], [0.504, 7.784, 0.356], [0.412, 0.912, 10.4], [0.087, 7.418, 3.3], [6.258, 0.539, 7.17], [6.151, 5.82, 7.585], [2.241, 8.415, 7.442], [6.016, 10.285, 10.137], [2.591, 8.258, 4.432], [4.125, 1.265, 4.935], [5.006, 3.453, 3.082], [5.136, 6.244, 4.599], [2.112, 3.548, 7.351], [7.122, 10.289, 2.654]]}}, "notes_on_the_results": {"known_limit": "Over the 6 cells of amorphous Si₉₁B₉ oxynitride with 51% N, 3 of the 21 B atoms have only two neighbours. The learned potential's fast quench often leaves such atoms, so boron's coordination here, and the properties that depend on it, needn't be a real glass's. "}, "run_times": ["melt and quench on the learned potential PET-MAD-S 1.6 (with VASP's single points, to correct its pressure), 6 runs (97 to 102 atoms): 6,918 to 7,133 s each on 4 vCPUs (AMD EPYC).", "r²SCAN+rVV10 relaxation in VASP, 6 runs (97 to 102 atoms): 196 to 12,083 s each on 16 vCPUs (AMD EPYC, Intel Xeon).", "r²SCAN response to a field in VASP, 3 runs (97 to 100 atoms): 576 to 687 s each on 16 vCPUs (AMD EPYC, Intel Xeon).", "r²SCAN response to a field in VASP (again, by damped steps, as the Born charges had missed their sum rule) (100 atoms): 939 s on 16 vCPUs (Intel Xeon).", "r²SCAN+rVV10 force constants in VASP, 3 runs (97 to 100 atoms): 219 to 499 s each on 16 vCPUs (AMD EPYC, Intel Xeon).", "r²SCAN+rVV10 elastic constants in VASP, 6 runs (97 to 102 atoms): 328 to 7,191 s each on 16 vCPUs (AMD EPYC, Intel Xeon).", "HSE06 levels in VASP, 4 runs (97 to 102 atoms): 74 to 606 s each on 16 vCPUs (AMD EPYC).", "r²SCAN optical spectrum in VASP, 4 runs (97 to 102 atoms): 356 to 1,344 s each on 16 vCPUs (AMD EPYC, Intel Xeon).", "r²SCAN response to a field in VASP, with no result: 871 s on 16 vCPUs (Intel Xeon)."]}